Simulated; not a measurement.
{"formula": "TlBr", "space_group": "Pm-3m", "property": "the elastic constants, and the bulk, shear and Young's moduli, in a hybrid", "method": {"name": "small strains in a hybrid, starting from the crystal as relaxed in HSEsol", "program": "dft", "run_in": "HSEsol", "as_run": ["The DFT code strained the relaxed crystal in HSEsol. Its stresses are corrected for a coarse k-mesh by runs of r²SCAN."], "in_general": "The crystal is strained slightly along each independent direction, in the hybrid that relaxed it and its own magnetic order. Each cell's atoms are relaxed on a coarse k-mesh, and r²SCAN's change of stress on a fine one corrects for that, except in a magnetic or correlated insulator, or where a strain nearly closes r²SCAN's gap. The moduli are Hill's means at 0 K. The DFT code relaxes the crystal and each strained cell's atoms, and gives the stresses. Our own scripts combine them and fit the constants."}, "notes": ["The DFT code strained the relaxed crystal in HSEsol. Its stresses are corrected for a coarse k-mesh by runs of r²SCAN."], "values": {"bulk_modulus_in_GPa": 26, "shear_modulus_in_GPa": 11, "Young's_modulus_in_GPa": 29}, "structure": {"cell": {"a": 3.932}, "sites": [["Tl", "1a", 0, 0, 0], ["Br", "1b", 0.5, 0.5, 0.5]], "relaxed_in": "HSEsol", "starting_structure": "a measured one from the Crystallography Open Database"}, "notes_on_the_results": {"notes": ["Elastic constants in GPa (atoms relaxed under strains of about 1%): C₁₁ = 43.6, C₁₂ = 17.7, C₄₄ = 9.7.", "A polycrystal, by Hill's mean: bulk modulus 26.3 GPa, shear modulus 10.9 GPa, Young's modulus 28.7 GPa, Poisson's ratio 0.32.", "Held at the hybrid's lattice and not its own, and with its atoms relaxed, r²SCAN gives a bulk modulus of 31.3 GPa and a shear modulus of 12.7 GPa."]}, "run_times": {"this_calculation": ["r²SCAN relaxation in a fixed cell for the elastic constants, 3 runs (2 atoms, 500 k-points, 1 step): 3 to 6 s each on 4 vCPUs, summing to 13 s.", "HSEsol relaxation in a fixed cell for the elastic constants, 2 runs (2 atoms, 5×5×5 k-mesh, 1 step): 12 to 13 s each on 16 vCPUs (AMD EPYC).", "r²SCAN single point for the elastic constants, 4 runs (2 atoms): from 2 s (5×5×5 k-mesh) to 2 s (500 k-points) on 4 vCPUs (AMD EPYC), summing to 8 s.", "Together these used 8.1 vCPU-minutes."]}}